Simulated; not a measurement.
{"formula": "MnF2", "space_group": "P4_2/mnm", "property": "the electronic and static permittivities, Born charges and optical vibrations at Γ", "method": {"name": "the dielectric response, starting from the crystal as relaxed in r²SCAN0", "program": "our DFT code", "run_in": "r²SCAN, with HSE06's ε∞", "as_run": ["A magnet's response isn't set up here in r²SCAN0, so the crystal was relaxed again in r²SCAN. Its cell is then 0.7% larger, and its gap on the k-mesh is 3.00 eV."], "in_general": "Perturbation theory gives the electronic permittivity and, except in most magnets, the Born charges. Where it can't take the ground state's functional, another stands in. Harmonic vibrations give the ions' part. Against measurements, r²SCAN's electronic permittivity was typically 5% off (HSE06's 2%), at worst 31% high or 66% low, and the top frequency 3%. Across 120 crystals, r²SCAN's static permittivity was typically 4% off below 20, and 21% above. Our DFT code gives the electrons' response and force constants. A repeat uses VASP. Our own scripts take slopes where runs give only forces or Berry phases, impose symmetry and sum rules, find the modes, and apply Gonze and Lee's formulas.", "caveats": ["Our DFT code calculated the vibrations at Γ and the Born charges in r²SCAN, from the forces and the Berry phases with atoms moved, for the relaxed crystal, in its magnetic order. Perturbation theory here doesn't take that functional with spin, so the electronic permittivity is HSE06's, on the same structure. In our tests HSE06's electronic permittivity was 5% below the measured one in MnO, and 7 to 25% below PBEsol+U's in four oxides."]}, "notes": ["A magnet's response isn't set up here in r²SCAN0, so the crystal was relaxed again in r²SCAN. Its cell is then 0.7% larger, and its gap on the k-mesh is 3.00 eV.", "Our DFT code calculated the vibrations at Γ and the Born charges in r²SCAN, from the forces and the Berry phases with atoms moved, for the relaxed crystal, in its magnetic order. Perturbation theory here doesn't take that functional with spin, so the electronic permittivity is HSE06's, on the same structure. In our tests HSE06's electronic permittivity was 5% below the measured one in MnO, and 7 to 25% below PBEsol+U's in four oxides."], "structure": {"cell": {"a": 4.854, "c": 3.291}, "sites": [["Mn", "2a", 0, 0, 0], ["F", "4f", 0.3045, 0.3045, 0]], "relaxed_in": "r²SCAN0", "starting_structure": "a measured one from the Crystallography Open Database"}, "values": {"electronic_permittivity": "2.29 (in HSE06, on the structure from r²SCAN)", "static_permittivity": 7.6, "refractive_index": "1.513 (in HSE06, on the structure from r²SCAN)", "birefringence": "0.026 (in HSE06, on the structure from r²SCAN)", "lowest_optical_vibration_at_Γ_in_cm⁻¹": "50 (in r²SCAN)", "highest_vibration_at_Γ_without_the_longitudinal_shift_in_cm⁻¹": "476 (in r²SCAN)", "highest_vibration_at_Γ_with_the_longitudinal_shift_in_cm⁻¹": 505}, "notes_on_the_results": {"notes": ["Electronic permittivity ε∞, with the ions held: 2.26 in the plane of a and b and 2.34 along c, with a mean of 2.29. Well below the gap and above the vibrations, the mean gives a refractive index of 1.513, and the birefringence is 0.026, with the higher index for a field along c.", "Born charges in e, as means over directions: Mn +2.38 (principal values +2.11, +2.47 and +2.56), F −1.19 (principal values −1.60, −1.28 and −0.70).", "Static permittivity, with the ions free and the cell held: 7.86 in the plane of a and b and 7.07 along c, with a mean of 7.60. Of the 5.31 that the ions add to the mean, 2.52 comes from the vibration at 151 cm⁻¹ (kinetic energy 75% F and 25% Mn), 1.58 from that at 279 cm⁻¹ (59% F and 41% Mn) and 1.18 from that at 362 cm⁻¹ (82% F and 18% Mn). The polar vibrations' mean frequency, weighted by what each adds and taken over inverse squares, is 195 cm⁻¹.", "Optical vibrations at Γ, without the longitudinal shift, in cm⁻¹: 50, 116, 151* (×2), 218, 232 (×2), 256* (×2), 279*, 321, 328, 362* (×2), 476. Those marked * are infrared-active. The lowest one's kinetic energy is 100% F, and the highest one's 100% F. With the field that a long polar wave brings, the highest frequency in any direction is 505 cm⁻¹, and that vibration's kinetic energy is 69% F and 31% Mn.", "For comparison, the crystal was relaxed again and calculated wholly in PBEsol, with a U of 3.9 eV on Mn. Its volume there is 1.9% larger. That gives a mean electronic permittivity of 2.48 and a static one of 7.83, with the lowest vibration at 53 cm⁻¹."]}, "run_times": {"this_calculation": ["Our DFT code, r²SCAN single point, 2 runs (6 atoms, spin-polarised): 6 s (175 k-points) and 11 s (504 k-points) on 4 vCPUs (AMD EPYC).", "Our DFT code, r²SCAN relaxation (6 atoms, 175 k-points, spin-polarised, 5 steps): 15 s on 4 vCPUs (AMD EPYC).", "Our DFT code, r²SCAN single point with band energies, 2 runs (6 atoms, 504 k-points, spin-polarised): 13 s (bands at 35 k-points) and 17 s (bands at 141 k-points) on 4 vCPUs (AMD EPYC).", "Our DFT code, r²SCAN finite-difference Γ-point phonons with their ground state (6 atoms, 175 k-points, spin-polarised): 64 s on 16 vCPUs (AMD EPYC).", "Our DFT code, r²SCAN single point with Berry-phase polarisation, 6 runs (6 atoms, 175 k-points, spin-polarised): 10 to 27 s each on 4 vCPUs (AMD EPYC), summing to 94 s.", "Our DFT code, HSE06 single point (6 atoms, 45 k-points, spin-polarised): 15 s on 16 vCPUs (AMD EPYC).", "Our DFT code, HSE06 DFPT permittivity and Born charges with their ground state (6 atoms, 45 k-points, 96-point k-mesh for the field's response in a reduced basis, 36-point k-mesh for the exact exchange in that response, spin-polarised): 6.5 min on 16 vCPUs (AMD EPYC).", "Our DFT code, PBEsol+U single point, 2 runs (6 atoms, spin-polarised): 4 s (175 k-points) and 7 s (448 k-points) on 4 vCPUs (AMD EPYC).", "Our DFT code, PBEsol+U relaxation (6 atoms, 175 k-points, spin-polarised, 6 steps): 13 s on 4 vCPUs (AMD EPYC).", "Our DFT code, PBEsol+U single point with band energies, 2 runs (6 atoms, 448 k-points, spin-polarised): 7 s (bands at 141 k-points) and 7 s (bands at 39 k-points) on 4 vCPUs (AMD EPYC).", "Our DFT code, PBEsol+U DFPT Γ-point phonons, permittivity and Born charges with their ground state (6 atoms, 175 k-points, spin-polarised): 31 s on 16 vCPUs (AMD EPYC).", "Together these used 2.4 vCPU-hours."]}}